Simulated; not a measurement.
{"step": "SiICH2CHCH2* → SiCH2CHCH2* + I*", "face": "NiSi(111)", "about": "Part of a network of reactions for the thermal atomic layer deposition of NiSi on itself. The slab was cut from the crystal at rev-vdW-DF2's lattice (a = 5.156, b = 3.364, c = 5.600 Å), and is 8.2 Å thick, with its lowest 57% of atoms held and Ni and Si outermost. In rev-vdW-DF2 it had the lowest surface energy, by only 1 to 3%, of 39 endings of 9 low-index faces that aren't polar, each in its smallest cell, at chemical potentials midway between those of the film's equilibria with its two neighbouring solids. In rev-vdW-DF2's tests of this slab with Cl, CO and an adatom, a finer k-mesh than the energies' moved an energy of adsorption by up to 0.01 eV (0.8%), a wider cell (where the site was the same) by 0.009 eV (0.7%), and more held layers by 0.03 eV (2.3%), where the percentages are of those energies' mean size.", "method": "Plane-wave PAW DFT in our DFT code. rev-vdW-DF2 made the structures and vibrations, from starts that learned potentials proposed, and r²SCAN+rVV10, optB88-vdW and RPBE are single points on those structures. optB88-vdW is close kin to rev-vdW-DF2, so their agreement shows little, and RPBE has no dispersion, so it binds large fragments too weakly. A star marks what is adsorbed. Each fragment is alone in its cell on a clean face, where a film that grows is crowded and rough. Energies are electronic, with no zero-point energy unless they say so. The slab is Ni42Si48, with its lowest 51 atoms held, in a cell of 1.16 nm² by 25 Å, with a dipole correction. Its k-mesh is 2×2 shifted for structures and 3×3 shifted for energies, which are extrapolated from a Gaussian smearing of 0.2 eV. Each energy had a search for lower electronic states. rev-vdW-DF2's also tested for a magnet, and the other methods have spin only where it found one. Wavenumbers are with the slab held still, so by the reduced mass the stretch of a bond to one of its atoms is too low, by up to about half where that atom is much the lighter. Reactants and products are each at their lowest found, and apart, from runs that aren't among those timed here. Atoms count as bonded within 1.22 times the sum of their covalent radii plus 0.1 Å, and hollows of different stacking aren't told apart.", "search": "The learned potential PET-MAD began 18 scans and 40 guesses with the bonds half made, and refined the lowest, which it also tried at 24 other places. Another learned potential climbed from 32 copies of the lowest tops. DFT tried 3 of the lowest paths, and a lower one may exist. Moves between sites and conformers are taken to be faster than the step. One calculator jumped between all these structures, which is the likely cause of any warning on its trajectory's energy.", "known_errors": ["Against 15 barriers of small molecules on Ru, Rh, Ir and NiAl, derived from measurements (three are those of functionals that match molecular beams, one of them RPBE), the mean absolute error was 0.41 eV (46% of the mean size) in rev-vdW-DF2, 0.50 (55%) in r²SCAN+rVV10, 0.35 (39%) in optB88-vdW and 0.16 (18%) in RPBE. On average rev-vdW-DF2 put the 7 from the gas 0.56 eV (77%) too low, the 5 splittings on the surface 0.29 eV (31%) too low and the 3 recombinations 0.28 eV (22%) too high. In rev-vdW-DF2, 29 differences between them of over 0.2 eV (0.87 on average) were 58% off, and 86% had the right sign. So rev-vdW-DF2 missed our pass mark (0.2 eV and 25%, with differences under 50% off and 85% right in sign). RPBE met it. Trends between faces are barely tested. No measured case had a halogen, a precursor or a large ligand, or was on Mo or a silicide.", "A random 162 steps were searched again on PET-MAD alone, about three times as hard and from another seed. In rev-vdW-DF2 its top was over 0.1 eV lower (about 14% of a typical barrier) in 24, and that much higher in 11. Only 10 of the lower ones were converged saddles that lead to the products, and those were at most 0.5 eV lower.", "As a test of the program alone, VASP made r²SCAN+rVV10 single points on the same structures for 1099 steps of smaller fragments without spin. Its barriers differed from our DFT code's by a mean 0.004 eV (0.6% of their mean size), and by at most 0.03."], "outcome": "The top is a saddle that was converged on DFT's forces, with a negative curvature along its mode. DFT relaxations from its two sides gave the structures before and after it. Those could stop at 0.05 eV/Å, so either may be a shelf and no true minimum.", "top_above_the_reactants_eV": {"rev-vdW-DF2": 0.02, "r²SCAN+rVV10": 0.03, "optB88-vdW": 0.04, "RPBE": 0.06, "range": "0.04 eV, of values near zero (0.02 eV without RPBE)"}, "reaction_energy_eV": {"rev-vdW-DF2": -0.22, "r²SCAN+rVV10": -0.39, "optB88-vdW": -0.15, "RPBE": -0.23, "range": "0.24 eV, 97% of their mean size (0.24 eV without RPBE)", "signs": "agree"}, "rates": {"about": "By transition-state theory, at kT/h over the highest in free energy of the top and the two sides, with no tunnelling, diffusion or count of equivalent paths. Where two fragments meet, a constant is per site, and is to be multiplied by both coverages. The adsorbate's atoms vibrate harmonically on a rigid slab, with imaginary modes and those under 50 cm⁻¹ raised to that, which understates the entropy of what is loosely bound.", "°C": [200, 300, 400], "forward": {"rev-vdW-DF2_zero_point_change_to_the_top_eV": -0.01, "rev-vdW-DF2_prefactor_over_the_top_at_300_°C_per_s": "2.0e+12", "log10_rate_constant_per_s": {"rev-vdW-DF2": [12.1, 12.2, 12.2], "r²SCAN+rVV10": [12.1, 12.2, 12.2], "optB88-vdW": [11.9, 12.0, 12.1], "RPBE": [11.7, 11.9, 11.9], "range": [0.4, 0.3, 0.3], "range_without_RPBE": [0.2, 0.2, 0.1]}}, "backward": {"rev-vdW-DF2_zero_point_change_to_the_top_eV": -0.02, "rev-vdW-DF2_prefactor_over_the_top_at_300_°C_per_s": "3.5e+12", "log10_rate_constant_per_s": {"rev-vdW-DF2": [10.1, 10.6, 10.9], "r²SCAN+rVV10": [8.2, 9.0, 9.5], "optB88-vdW": [10.6, 11.0, 11.2], "RPBE": [9.6, 10.1, 10.5], "range": [2.4, 2.0, 1.7], "range_without_RPBE": [2.4, 2.0, 1.7]}}}, "in_rev-vdW-DF2": {"apart": {"SiICH2CHCH2*": "C to 1 Si (×2); Si to 1 Ni and 3 Si", "SiCH2CHCH2*": "C to 1 Si (×2); Si to 3 Ni and 3 Si", "I*": "I to 1 Si"}, "along_the_path": {"before": {"eV_against_the_top_on_the_structures_mesh": -0.02, "parting_Si9–I10_Å": 2.58, "bonded": "C to 1 Si (×2); Si to 1 Ni and 3 Si"}, "top": {"eV_against_the_top_on_the_structures_mesh": 0.0, "parting_Si9–I10_Å": 2.67, "bonded": "C to 1 Si (×2); Si to 1 Ni and 3 Si"}, "after": {"eV_against_the_top_on_the_structures_mesh": -0.33, "parting_Si9–I10_Å": 4.03, "bonded": "C to 1 Si (×2); Si to 1 Ni and 3 Si; I to 1 Si"}}, "at_the_top": {"bonds_to_the_slab_Å": {"C1–Si(s)": [1.92], "C4–Si(s)": [2.0], "Si9–Si(s)": [2.35, 2.51, 2.79], "Si9–Ni(s)": [2.48]}, "own_bonds_Å": {"C1–C4": 1.54, "C4–C6": 1.54, "C6–Si9": 1.92, "Si9–I10": 2.67}, "bader_charge_e": -1.14, "bader_charges_e": {"C1": -0.63, "C4": -0.52, "C6": -0.62, "Si9": 0.91, "I10": -0.38}, "work_function_eV": {"clean": 4.92, "with_it": 4.55}, "d_band_centre_of_the_bonded_atoms_when_clean_eV": -1.9, "largest_move_of_a_slab_atom_Å": 0.77, "wavenumbers_cm-1": "16 49 81 115 182 194 220 289 318 383 462 587 648 675 712 861 984 1011 1055 1075 1127 1156 1248 1374 1384 2930 2937 2948 2981 3005", "structure_Å": "C1 0.00 0.00 1.81; H2 0.37 -0.93 2.28; H3 0.35 0.84 2.43; C4 -1.53 0.00 1.70; H5 -1.92 0.98 2.03; C6 -2.26 -1.13 2.45; H7 -1.66 -1.55 3.27; H8 -3.23 -0.79 2.85; Si9 -2.57 -2.44 1.08; I10 -2.34 -4.72 2.47; Si(s) 0.80 0.13 0.07; Si(s) -2.17 0.00 -0.20; Si(s) -3.75 -3.83 -0.64; Ni(s) -4.32 -1.47 -0.37; Si(s) -0.70 -2.75 -0.30"}}, "doubts": ["Some of these results are doubtful; see the notes after them."], "notes_on_the_results": {"doubts": ["SiICH2CHCH2* moves an atom of the slab by 1.12 Å, so it doesn't simply lie on the face as that was cut.", "On a rigid slab the saddle has no imaginary mode, so its lowest one is left out of the rates.", "The top moves an atom of the slab by 0.77 Å, so it doesn't simply lie on the face as that was cut."]}, "run_times": ["a search for a fragment's poses with the learned potential PET-MAD (100 atoms): 558 s on 16 vCPUs (AMD EPYC).", "a search for a step's saddles with the learned potential PET-MAD (100 atoms): 753 s on 16 vCPUs (AMD EPYC).", "rev-vdW-DF2 search for a saddle and its ends in our DFT code, with the learned potential PET-MAD choosing the steps, 2 runs (100 atoms): 678 to 1,390 s each on 16 vCPUs (Intel Xeon).", "rev-vdW-DF2 relaxation of a slab in our DFT code (90 atoms): 40 s on 16 vCPUs (AMD EPYC).", "rev-vdW-DF2 single point on a slab in our DFT code, with a search for lower electronic states, 3 runs (90 to 100 atoms): 27 to 879 s each on 16 vCPUs (AMD EPYC, Intel Xeon).", "r²SCAN+rVV10 single point on a slab in our DFT code, with a search for lower electronic states, 2 runs (90 to 100 atoms): 126 to 160 s each on 16 vCPUs (AMD EPYC).", "optB88-vdW single point on a slab in our DFT code, with a search for lower electronic states, 2 runs (90 to 100 atoms): 44 to 45 s each on 16 vCPUs (AMD EPYC).", "RPBE single point on a slab in our DFT code, with a search for lower electronic states, 2 runs (90 to 100 atoms): 29 to 137 s each on 16 vCPUs (AMD EPYC, Intel Xeon).", "searches for saddles and their ends with a learned potential, and not DFT (100 atoms): 26 s on one shared H100.", "rev-vdW-DF2 force constants of an adsorbate by finite differences in our DFT code, 2 runs (100 atoms): 473 to 1,204 s each on 16 vCPUs (AMD EPYC, Intel Xeon)."]}